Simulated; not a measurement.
{"material": "amorphous SiO₂/largely crystalline HfO₂ with an oxide layer of Eu, at 3.6×10¹⁴ cations/cm²", "family": "thinner and thicker dipole layers between amorphous silica and largely crystalline hafnia", "design": {"dopant": "Eu", "codopant": null, "share": 50, "cations": 4}, "added_cations_1e14_per_cm2": {"Eu": 3.63}, "method": "Learned potentials made this structure. NEP89 quenched the two films, and PET-MAD relaxed them, and then, with every mass set to 25 u, melted the middle of the stack at 5000 K, held it at 3200 K for 4.5 ps, cooled it to 1400 K in 9 ps and then to 100 K, and relaxed it. r²SCAN in VASP at 420 eV (PAW, Γ point, dipole correction) then relaxed it for up to 12 steps, towards 0.12 eV/Å. Atoms tagged 0 stayed where the potentials put them, and those tagged 2 moved as one body. A threshold shift is the vacuum step of a blank, which is the same stack with a layer of HfO₂, less this stack's. The learned potential is poor for open 4f shells, so it melted Y in place of Eu, and only the DFT relaxation tells the two apart. There Eu is trivalent, with its 4f electrons held in the core, so their levels are left out of the gap. Our DFT code has no PAW file of Eu, Gd or Yb with 4f in the core, so VASP calculated these cells. The undoped ones are our DFT code's. The blank's layer has as many cations as this one. What HSE06 adds to the blank is taken from a blank with eight. No cell was tested for whether bonds still join the silica to the hafnia.", "check_against_measurements": "At this dose the method failed its check. With La, Al and Y, mean shifts from the blank were 0.165 V off, where predicting no shift gives 0.166, though the three came out in the measured order. From the stack with no layer, which wasn't the check's zero, they were 0.05 V off. The measured values were interpolated or scaled from other doses, and the other elements and quantities are unchecked at this one. No measured shift was compared for Eu.", "limits": "There is no silicon channel, gate metal or fixed charge, and the layer was put at the interface by hand. The potentials have no explicit long-range electrostatics. PET-MAD's energies favour large dipoles more than r²SCAN's do, so it probably exaggerates differences between layers. The slab's free faces can set its gap. The melt's height is fixed by an assumed volume for each oxide, which the added thickness mostly repeats.", "note": "This is one small glass. Its step scatters from glass to glass by 0.6 to 1.2 V, depending on the layer, so only the mean of many is a prediction. A state's shares are of its weight inside VASP's PAW spheres, and another division would give other shares.", "zero_of_the_shifts": "The blank only adds HfO₂ to HfO₂, which should shift nothing, yet its vacuum step lies 0.21 ± 0.05 V from that of the stack with no layer, for an unknown cause. So the zero of these shifts is unsure by about that much, and those from the blank were mostly more negative than the measured ones.", "threshold_shift_of_all_cells_V": {"mean": -0.26, "standard_error": 0.078, "cells": 127, "mean_from_the_stack_with_no_layer": -0.049}, "r2SCAN": {"vacuum_step_hafnia_less_silica_eV": -0.026, "slab_gap_eV": 3.675, "highest_filled_state_shares": {"O": 0.91, "Si": 0.0, "Hf": 0.07, "Eu": 0.02}, "lowest_empty_state_shares": {"O": 0.46, "Si": 0.32, "Hf": 0.02, "Eu": 0.19}, "threshold_shift_V": -1.303, "largest_force_left_eV_per_angstrom": 0.06, "dopants": {"Eu": {"effective_coordination_number": 4.38, "oxygen_bond_angstrom": 2.253, "share_of_its_oxygens_on_Si": 0.53, "share_of_its_oxygens_on_Hf": 0.59}}, "Si_O_Si_bridges": 44, "oxygens_on_one_Si": 8, "O_O_bonds": 0}, "structure_from_the_learned_potentials": {"cell_angstrom": [10.5, 10.5, 28.0], "elements": "O Si O O Si O O O Si O O O Si Si O O Si O O Si Si Si O O O O O O O Si Si O O Si O Si Si O Si O O O O O O O Si O O Si O Si O Si O Si O O O Si O O O Si O O Si Si O O O O O O Hf O O Hf O Hf O Hf O O Hf O O O O O O Hf O O Hf Hf O O Hf O Hf O O O O O O Hf Hf Hf O Hf O Hf Hf O Hf O O O O Hf O O O Hf Hf O O Hf O O O Hf O O Hf O O O Hf O O O Eu O Eu Eu O O O O Eu O", "tags": "1110100111100111100000000110110111001101000010001111101001101001000010112221222212112121221121211111221121111122211211221122122112221211122212211111111111", "positions_angstrom": [[3.131, 7.322, 12.322], [0.462, 9.155, 11.682], [6.016, 6.222, 9.193], [5.727, 4.44, 7.356], [3.49, 8.575, 11.302], [9.86, 3.636, 5.957], [4.069, 10.345, 7.695], [7.486, 8.417, 10.637], [1.782, 3.567, 13.07], [6.826, 3.786, 9.651], [6.988, 9.575, 13.01], [3.89, 1.062, 5.353], [5.192, 7.603, 6.141], [6.62, 2.679, 13.05], [3.101, 1.494, 9.757], [3.414, 5.562, 8.937], [1.806, 5.594, 9.117], [2.062, 2.992, 5.705], [9.553, 6.292, 6.115], [6.739, 4.906, 8.514], [4.602, 10.347, 6.15], [10.162, 10.208, 6.583], [0.714, 2.523, 7.893], [4.682, 3.587, 5.269], [3.867, 2.398, 7.611], [10.418, 10.252, 12.724], [5.596, 1.449, 13.25], [0.279, 1.008, 5.785], [8.707, 1.905, 9.355], [8.598, 8.725, 9.477], [3.622, 2.554, 5.992], [3.803, 7.898, 9.874], [1.647, 2.916, 16.832], [6.376, 8.537, 11.844], [6.201, 0.14, 6.318], [4.479, 6.776, 8.984], [1.676, 6.561, 12.1], [0.612, 1.761, 10.33], [4.22, 1.172, 8.637], [6.019, 4.12, 13.184], [7.399, 4.626, 5.381], [4.439, 8.884, 5.443], [8.222, 4.952, 7.828], [5.248, 6.187, 5.346], [5.796, 1.395, 9.29], [1.017, 6.368, 7.822], [5.783, 4.693, 5.764], [9.318, 7.638, 8.45], [1.398, 6.324, 10.504], [2.056, 2.654, 10.262], [1.78, 5.23, 13.0], [5.877, 0.003, 13.93], [2.068, 9.413, 11.237], [8.778, 4.847, 6.281], [7.352, 2.172, 11.531], [7.301, 9.563, 6.82], [8.658, 9.953, 6.042], [2.548, 3.085, 11.7], [0.515, 7.674, 12.427], [10.303, 7.266, 7.206], [0.247, 3.122, 13.001], [10.142, 0.188, 8.137], [4.367, 7.405, 7.511], [7.124, 2.224, 9.876], [7.586, 9.566, 8.423], [0.325, 8.695, 6.552], [10.347, 1.604, 8.904], [0.586, 2.57, 6.277], [1.611, 4.007, 9.463], [6.732, 8.081, 6.418], [9.904, 9.215, 10.39], [6.087, 7.124, 12.473], [8.761, 9.49, 20.717], [5.262, 6.767, 20.916], [1.762, 8.242, 22.302], [7.089, 5.414, 19.106], [3.504, 1.846, 22.726], [0.008, 0.405, 21.196], [5.255, 4.238, 20.719], [0.008, 5.654, 21.203], [8.83, 5.773, 17.22], [5.264, 8.241, 22.306], [3.48, 5.458, 19.067], [9.144, 3.024, 16.669], [7.01, 0.403, 21.203], [10.382, 8.373, 18.575], [7.007, 1.843, 22.731], [3.698, 4.877, 15.534], [0.012, 9.537, 22.669], [1.76, 6.767, 20.914], [5.217, 7.694, 18.025], [8.863, 4.157, 18.501], [1.758, 1.518, 20.91], [0.017, 0.374, 19.042], [8.756, 2.99, 22.307], [1.66, 9.574, 18.559], [3.444, 10.425, 19.152], [3.722, 3.114, 18.105], [7.438, 1.949, 16.166], [2.365, 8.072, 17.475], [1.756, 2.989, 22.303], [7.015, 9.537, 22.679], [8.91, 0.471, 16.904], [6.888, 0.123, 15.235], [3.511, 7.097, 22.726], [3.969, 7.408, 15.391], [5.579, 2.596, 16.016], [5.45, 3.954, 18.618], [0.135, 1.696, 17.303], [3.627, 6.397, 17.05], [0.008, 1.842, 22.727], [3.509, 5.654, 21.201], [8.76, 6.768, 20.915], [3.581, 3.018, 15.933], [1.808, 4.165, 18.546], [8.758, 1.52, 20.914], [0.094, 6.85, 17.283], [7.814, 8.493, 17.368], [3.514, 9.539, 22.677], [0.013, 7.095, 22.73], [0.055, 2.971, 18.852], [8.78, 9.755, 18.551], [5.267, 9.488, 20.721], [5.26, 1.516, 20.917], [7.128, 2.91, 18.218], [8.762, 8.241, 22.304], [7.009, 5.653, 21.204], [0.058, 5.464, 19.074], [1.684, 5.599, 17.088], [3.509, 0.404, 21.2], [6.999, 4.285, 22.68], [1.766, 9.488, 20.716], [2.591, 2.803, 14.218], [5.256, 2.991, 22.305], [6.955, 0.044, 19.044], [4.544, 10.283, 16.789], [5.189, 9.64, 18.461], [8.75, 4.24, 20.722], [7.013, 7.093, 22.731], [1.756, 4.238, 20.72], [6.93, 6.663, 17.354], [0.001, 4.285, 22.677], [3.504, 4.288, 22.677], [4.47, 9.812, 14.057], [9.476, 1.647, 12.453], [7.918, 2.348, 14.046], [5.29, 6.028, 14.12], [3.09, 9.378, 15.573], [5.473, 5.273, 17.128], [6.943, 6.953, 15.353], [1.465, 0.132, 16.857], [10.136, 7.869, 15.685], [8.25, 8.696, 15.144], [4.939, 9.303, 11.487]]}, "structure_after_r2SCAN": {"cell_angstrom": [10.5, 10.5, 28.0], "elements": "O Si O O Si O O O Si O O O Si Si O O Si O O Si Si Si O O O O O O O Si Si O O Si O Si Si O Si O O O O O O O Si O O Si O Si O Si O Si O O O Si O O O Si O O Si Si O O O O O O Hf O O Hf O Hf O Hf O O Hf O O O O O O Hf O O Hf Hf O O Hf O Hf O O O O O O Hf Hf Hf O Hf O Hf Hf O Hf O O O O Hf O O O Hf Hf O O Hf O O O Hf O O Hf O O O Hf O O O Eu O Eu Eu O O O O Eu O", "tags": "1110100111100111100000000110110111001101000010001111101001101001000010112221222212112121221121211111221121111122211211221122122112221211122212211111111111", "positions_angstrom": [[3.093, 7.345, 12.316], [0.444, 9.129, 11.677], [6.02, 6.226, 9.179], [5.727, 4.44, 7.356], [3.469, 8.583, 11.285], [9.86, 3.636, 5.957], [4.069, 10.345, 7.695], [7.478, 8.387, 10.605], [1.765, 3.556, 13.055], [6.822, 3.769, 9.629], [6.946, 9.536, 12.942], [3.89, 1.062, 5.353], [5.192, 7.603, 6.141], [6.553, 2.605, 12.997], [3.101, 1.492, 9.752], [3.425, 5.548, 8.904], [1.818, 5.585, 9.101], [2.062, 2.992, 5.705], [9.553, 6.292, 6.115], [6.739, 4.906, 8.514], [4.602, 10.347, 6.15], [10.162, 10.208, 6.583], [0.714, 2.523, 7.893], [4.682, 3.587, 5.269], [3.867, 2.398, 7.611], [10.417, 10.19, 12.768], [5.523, 1.383, 13.187], [0.279, 1.008, 5.785], [8.71, 1.903, 9.348], [8.591, 8.717, 9.473], [3.622, 2.554, 5.992], [3.75, 7.864, 9.867], [1.637, 2.82, 16.758], [6.328, 8.517, 11.772], [6.201, 0.14, 6.318], [4.479, 6.776, 8.984], [1.663, 6.541, 12.092], [0.62, 1.758, 10.32], [4.22, 1.172, 8.637], [5.967, 4.053, 13.054], [7.399, 4.626, 5.381], [4.439, 8.884, 5.443], [8.222, 4.952, 7.828], [5.248, 6.187, 5.346], [5.794, 1.386, 9.246], [1.017, 6.368, 7.822], [5.783, 4.693, 5.764], [9.318, 7.638, 8.45], [1.41, 6.294, 10.495], [2.059, 2.659, 10.245], [1.773, 5.222, 13.004], [5.812, -0.06, 13.872], [2.035, 9.408, 11.21], [8.778, 4.847, 6.281], [7.292, 2.109, 11.487], [7.301, 9.563, 6.82], [8.658, 9.953, 6.042], [2.538, 3.127, 11.67], [0.475, 7.637, 12.383], [10.303, 7.266, 7.206], [0.224, 3.13, 12.96], [10.142, 0.188, 8.137], [4.367, 7.405, 7.511], [7.113, 2.207, 9.851], [7.586, 9.566, 8.423], [0.325, 8.695, 6.552], [10.347, 1.604, 8.904], [0.586, 2.57, 6.277], [1.614, 3.998, 9.426], [6.732, 8.081, 6.418], [9.878, 9.245, 10.394], [5.969, 7.09, 12.318], [8.72, 9.454, 20.552], [5.221, 6.731, 20.751], [1.722, 8.206, 22.137], [7.049, 5.396, 18.949], [3.463, 1.81, 22.56], [-0.032, 0.369, 21.03], [5.214, 4.202, 20.554], [-0.032, 5.618, 21.038], [8.81, 5.755, 17.089], [5.223, 8.205, 22.141], [3.462, 5.413, 18.913], [9.104, 2.971, 16.555], [6.969, 0.367, 21.038], [10.331, 8.354, 18.452], [6.967, 1.807, 22.566], [3.637, 4.771, 15.484], [-0.029, 9.501, 22.504], [1.719, 6.731, 20.749], [5.178, 7.684, 17.867], [8.834, 4.142, 18.355], [1.718, 1.482, 20.745], [-0.028, 0.35, 18.898], [8.715, 2.954, 22.142], [1.606, 9.531, 18.422], [3.392, 10.382, 18.997], [3.712, 3.086, 17.992], [7.396, 1.899, 16.108], [2.274, 7.985, 17.383], [1.715, 2.953, 22.138], [6.974, 9.501, 22.514], [8.885, 0.401, 16.746], [6.797, 0.085, 15.181], [3.471, 7.061, 22.56], [3.9, 7.336, 15.294], [5.554, 2.547, 15.908], [5.422, 3.967, 18.471], [0.086, 1.652, 17.188], [3.571, 6.343, 16.945], [-0.032, 1.806, 22.562], [3.469, 5.618, 21.036], [8.72, 6.732, 20.75], [3.559, 2.921, 15.867], [1.77, 4.105, 18.415], [8.718, 1.484, 20.748], [0.096, 6.816, 17.192], [7.792, 8.449, 17.273], [3.473, 9.504, 22.512], [-0.028, 7.059, 22.565], [0.005, 2.95, 18.715], [8.743, 9.721, 18.427], [5.226, 9.452, 20.556], [5.219, 1.48, 20.752], [7.093, 2.903, 18.087], [8.722, 8.205, 22.138], [6.968, 5.617, 21.039], [0.021, 5.431, 18.935], [1.64, 5.523, 16.975], [3.468, 0.368, 21.035], [6.959, 4.25, 22.515], [1.725, 9.452, 20.551], [2.557, 2.714, 14.156], [5.215, 2.955, 22.14], [6.905, 0.023, 18.867], [4.412, 10.232, 16.629], [5.128, 9.624, 18.292], [8.71, 4.204, 20.557], [6.973, 7.057, 22.566], [1.716, 4.202, 20.555], [6.904, 6.647, 17.215], [-0.039, 4.249, 22.511], [3.464, 4.252, 22.512], [4.421, 9.704, 13.904], [9.445, 1.608, 12.411], [7.853, 2.291, 13.991], [5.268, 5.966, 14.059], [2.912, 9.293, 15.378], [5.451, 5.277, 16.964], [6.962, 6.945, 15.225], [1.371, 0.069, 16.725], [10.225, 7.847, 15.588], [8.313, 8.712, 15.04], [4.922, 9.327, 11.369]]}, "run_times": ["melt and quench of 2 cells with the learned potential PET-MAD, 64 runs (154 atoms): 1,886 to 5,614 s each on 4 vCPUs (AMD EPYC, Intel Xeon).", "r²SCAN relaxation in VASP, 127 runs (154 atoms): 874 to 3,984 s each on 16 vCPUs (AMD EPYC, Intel Xeon).", "HSE06 single point in VASP, 4 runs (154 atoms): 1,485 to 1,872 s each on 16 vCPUs (AMD EPYC, Intel Xeon)."]}